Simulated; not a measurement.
{"formula": "BaLaCuTeS2", "space_group": "Cmcm", "property": "Seebeck coefficient against doping and temperature", "of": {"carriers": "electrons"}, "method": {"name": "Boltzmann equation at a constant relaxation time, on HSE06's bands with spin–orbit coupling, as our own script fitted them to its levels and r²SCAN's", "program": "The DFT code and BoltzTraP2 26.3.1", "known_error": "In our only tests with gaps over 1 eV in r²SCAN, on three oxides and TiCoSb, whose gaps reach 2.2 eV, it fell short of all 14 measured coefficients, typically by a third. Our checks add no k-points between the lines that a note describes, so a value can occasionally be off by several times what they show, above all where many bands cross near an edge, as in a supercell."}, "notes": ["Each mass is that of one parabolic band with as many electrons and the same conductivity or Seebeck coefficient.", "The values without an axis are for grains of all orientations side by side.", "While one sign of carrier conducts, the coefficient depends on how the relaxation time changes with energy, and not on its length. The second set of values has scattering in proportion to the density of states, which in doped crystals missed measurements by more, nearly always falling short, and sometimes had the wrong sign.", "The highest power factor is sought among the dopings of 10¹⁷ to 10²¹ per cm³ that give the coefficient the carriers' own sign, and leave the Fermi level within 0.5 eV of the gap.", "Doping only moves the Fermi level in the static crystal's bands, which is crude at 10²¹ per cm³. Phonon drag and polarons are left out, and whether the crystal can be so doped or so heated isn't calculated.", "The remaining notes are on the crystal's structure and ground state.", "r²SCAN+rVV10 puts Cu's and Ag's filled d levels too high, so such a compound's gap is typically 0.6 to 1.1 eV too narrow, and can close."], "structure": {"cell": {"a": 4.226, "b": 14.329, "c": 11.583}, "sites": [["Ba", "4c", 0, 0.2204, 0.25], ["La", "4a", 0, 0, 0], ["Cu", "4c", 0, 0.5228, 0.25], ["Te", "4c", 0, 0.9098, 0.25], ["S", "8f", 0, 0.3813, 0.587]], "relaxed_in": "r²SCAN+rVV10", "starting_structure": "a calculated one from the Open Quantum Materials Database"}, "values": {"net_doping_per_cm3": [1e+18, 1e+19, 1e+20, 1e+21], "seebeck_coefficient_microvolt_per_K": {"300 K": [-450, -256, -93, -22], "600 K": [-539, -342, -159, -43], "900 K": [-592, -395, -205, -63]}, "seebeck_coefficient_with_scattering_by_density_of_states_microvolt_per_K": {"300 K": [-409, -216, -65, -15], "600 K": [-494, -297, -118, -26], "900 K": [-543, -345, -158, -39]}, "seebeck_coefficient_by_axis_microvolt_per_K": {"a": {"300 K": [-449, -255, -92, -26], "600 K": [-539, -342, -160, -50], "900 K": [-595, -397, -209, -72]}, "b": {"300 K": [-457, -262, -95, -2], "600 K": [-540, -343, -156, -10], "900 K": [-583, -385, -191, -22]}, "c": {"300 K": [-450, -256, -93, -21], "600 K": [-540, -343, -160, -41], "900 K": [-593, -395, -206, -58]}}, "conductivity_over_relaxation_time_1e18_per_ohm_m_s": {"300 K": [0.045, 0.45, 4.4, 36], "600 K": [0.044, 0.44, 4.3, 35], "900 K": [0.042, 0.42, 4.2, 35]}, "conductivity_over_relaxation_time_by_axis_1e18_per_ohm_m_s": {"a": {"300 K": [0.078, 0.78, 7.5, 67], "600 K": [0.076, 0.76, 7.4, 67], "900 K": [0.074, 0.73, 7.2, 66]}, "b": {"300 K": [0.022, 0.22, 2.3, 12], "600 K": [0.022, 0.22, 2.2, 12], "900 K": [0.021, 0.21, 2.1, 11]}, "c": {"300 K": [0.034, 0.34, 3.3, 28], "600 K": [0.033, 0.33, 3.3, 27], "900 K": [0.032, 0.32, 3.2, 26]}}, "undoped_seebeck_coefficient_microvolt_per_K": {"900 K": -71}, "undoped_seebeck_coefficient_with_scattering_by_density_of_states_microvolt_per_K": {"900 K": -409}, "undoped_seebeck_coefficient_by_axis_microvolt_per_K": {"a": {"900 K": 115}, "b": {"900 K": -960}, "c": {"900 K": -270}}, "undoped_conductivity_over_relaxation_time_1e18_per_ohm_m_s": {"900 K": 0.00031}, "undoped_conductivity_over_relaxation_time_by_axis_1e18_per_ohm_m_s": {"a": {"900 K": 0.00064}, "b": {"900 K": 8.9e-05}, "c": {"900 K": 0.0002}}, "undoped_carriers_of_each_sign_per_cm3": {"900 K": 4000000000000000.0}, "fermi_level_above_the_conduction_band_bottom_eV": {"300 K": [-0.07, -0.01, 0.1, 0.45], "600 K": [-0.2, -0.07, 0.08, 0.45], "900 K": [-0.34, -0.16, 0.05, 0.44]}, "conductivity_mass_in_electron_masses": {"300 K": [0.63, 0.63, 0.64, 0.79], "600 K": [0.64, 0.65, 0.66, 0.8], "900 K": [0.67, 0.67, 0.68, 0.81]}, "seebeck_mass_in_electron_masses": {"300 K": [0.72, 0.71, 0.71, 0.72], "600 K": [0.71, 0.71, 0.72, 0.73], "900 K": [0.72, 0.72, 0.72, 0.72]}, "highest_power_factor_over_relaxation_time_1e10_W_per_m_K2_s": {"300 K": 4.0, "600 K": 11, "900 K": 19}, "doping_at_that_power_factor_per_cm3": {"300 K": 5e+19, "600 K": 1e+20, "900 K": 2e+20}, "seebeck_coefficient_at_that_power_factor_microvolt_per_K": {"300 K": -134, "600 K": -133, "900 K": -141}, "gap_of_these_bands_eV": 1.6}, "ground_state": {"method": "r²SCAN+rVV10", "program": "dft", "energy_above_hull_meV_per_atom": 66, "magnetic_order": "none"}, "notes_on_the_results": {"notes": ["The bands are r²SCAN's, corrected by a fit to HSE06's own levels at 36 k-points. Near the edges the fit misses a point that is left out of it by about 2 meV, on average.", "The bands have a gap of 1.60 eV, against a gap of 1.18 eV in r²SCAN with spin–orbit coupling. HSE06 places f bands only roughly, so these results would be unreliable if the narrow f bands of La lay near a band edge, which this calculation doesn't tell.", "Within 0.3 eV of their bottom, the conduction bands have minima at the zone-boundary point k = (0, 1, 0) (one valley). Here k is in the reciprocal axes of the conventional cell. Valleys with a barrier of under 15 meV between them count as one. Where two bands cross, the interpolation can make the crossing look like a valley.", "The sums count the calculated bands' states within 1.2 eV of the band edges, with BoltzTraP2's limit on the Fermi function's argument (fd._FD_XMAX) set to 60. For the second set, our script finds the mean squared velocity at each energy in bins of 0.005 meV, on up to eight randomly shifted k-meshes.", "BoltzTraP2 interpolated the bands from 503 k-points that symmetry leaves distinct, and misses further points near the edges by about 1 meV. The crystal's lattice planes lie up to 11.6 Å apart, so each k-point near a band edge was put on a line of 16 across the zone, at right angles to those planes. As a check, the sums were repeated with lines of half as many, and with a Fourier series that is smoother from one line to the next, each time with other random shifts. That changes the given tables of Seebeck coefficients and conductivities by 3% or less, with a coefficient's size taken as at least 86 μV/K and at most 500.", "The undoped values hang on the gap, and the coefficient above all on the assumption that electrons and holes have the same relaxation time. At 900 K they hold only for a perfect crystal, since a real one's defects can outnumber so few carriers. At 300 and 600 K so few carriers cross the gap that they aren't given."]}, "run_times": {"this_property": ["r²SCAN single point, 2 runs (12 atoms): 12 s (24 k-points) and 21 s (108 k-points) on 4 vCPUs (AMD EPYC).", "r²SCAN single point with band energies (12 atoms, 24 k-points, bands at 57 k-points): 13 s on 16 vCPUs (AMD EPYC).", "r²SCAN single point with band energies (12 atoms, 24 k-points, bands at 8 k-points): 15 s on 4 vCPUs (AMD EPYC).", "r²SCAN+SOC single point with band energies, 6 runs (12 atoms, 24 k-points): from 13 s (bands at 6 k-points) to 78 s (bands at 68 k-points) on 16 vCPUs (Intel Xeon), summing to 3.6 min.", "Gaussian-process model of a hybrid's correction to the bands, 3 runs: 1 to 2 s each on 4 vCPUs (Intel Xeon), summing to 4 s.", "HSE06+SOC single point with band energies, 2 runs (12 atoms, 12 k-points, light settings): 4.8 min (bands at 12 k-points) and 5.7 min (bands at 18 k-points) on 16 vCPUs (Intel Xeon).", "r²SCAN+SOC single point with band energies, 4 runs (12 atoms, 24 k-points): from 67 s (bands at 84 k-points) to 1.9 min (bands at 85 k-points) on 16 vCPUs (Intel Xeon), summing to 6.8 min.", "BoltzTraP2, band interpolation and Boltzmann transport, 3 runs (12 atoms, 9 bands): from 23 s (503 irreducible k-points) to 26 s (266 irreducible k-points) on 4 vCPUs (AMD EPYC), summing to 75 s.", "BoltzTraP2, band interpolation and search for valleys (12 atoms, 9 bands, 170 irreducible k-points): 6 s on 4 vCPUs (AMD EPYC).", "Together these used 5.8 vCPU-hours."]}}